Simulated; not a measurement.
{"formula": "Tb3ONSe2", "space_group": "C2/m", "property": "point defect", "of": {"defect": "Se on O's site"}, "method": {"name": "DD-RSH-CAM supercell at one k-point, with the atoms held where r²SCAN left them after a search in PBEsol, and corrected for its size", "program": "VASP 6.6.1, with our DFT code for the band gap and the permittivities, and pydefect 0.10.1 for the correction"}, "notes": ["Charges from +4 to −2 were calculated, in a supercell of 56 atoms whose images lie 9.7 Å apart. There, at one mean-value k-point, away from Γ, VASP relaxed 28 defect structures with PBEsol, and then, with r²SCAN, the best at each charge that the defect held. A relaxation stops, often at its first step in the second functional, once it is predicted to gain under 4 meV more in the first or 8 meV in the second, and that gain is counted. One that runs out of steps may have up to 50 meV left. The size correction (after Kumagai and Oba) uses a static permittivity of 13.0 to 16.6 by axis.", "VASP then ran DD-RSH-CAM on five of the defect's structures and on the perfect cell, with the atoms held. Those are the states that were stable in r²SCAN or might become so, and the hybrid hasn't tested any other charge. The valence-band top is the perfect cell's highest level, moved by r²SCAN's step from its k-point to the true top, and the gap of 3.3 eV is DD-RSH-CAM's by our DFT code. The 4f electrons of Tb are held in the core, so any band edge, level or trapping that they would bring is left out. DD-RSH-CAM's share of exact exchange falls from 100% at short range to 16% at long range, which is the inverse of the crystal's electronic permittivity, and is half way between at 0.4 Å.", "A real Tb ion may take a hole itself, and turn tetravalent, so a state or level that has holes on other atoms may not be real.", "In our tests on nine oxides of Zn, Cd or main-group metals, DD-RSH-CAM's gap was always wider than the measured one, by 0.7 eV on average. So this gap may be too wide, and levels may lie nearer one edge or both than is given.", "The remaining notes are on the crystal's structure and ground state.", "Tb is calculated as trivalent, with its 4f electrons held in the core, so their moment and levels are left out. Its PAW file is pslibrary's, regenerated with an added f projector that was set by agreement with VASP.", "Tb's filled 4f level can really lie above the anions' bands, and narrow the gap greatly.", "The gap in r²SCAN is usually too narrow, unless a real 4f level lies inside it."], "caution": "Some of these results are doubtful; see the notes after them.", "values": {"host_band_gap_eV": 3.29, "stable_charges": [2, 0], "transition_levels": [{"charges": "+2/0", "above_valence_band_eV": 1.32, "below_conduction_band_eV": 1.97}]}, "structure": {"cell": {"a": 15.548, "b": 3.914, "c": 9.753, "beta": 98.17}, "sites": [["Tb", "4i", 0.0476, 0, 0.2586], ["Tb", "4i", 0.1943, 0, 0.675], ["Tb", "4i", 0.3926, 0, 0.0555], ["O", "4i", 0.4627, 0, 0.8623], ["N", "4i", 0.0952, 0, 0.811], ["Se", "4i", 0.2141, 0, 0.1497], ["Se", "4i", 0.3702, 0, 0.5289]], "relaxed_in": "r²SCAN", "starting_structure": "a calculated one from the Materials Project"}, "ground_state": {"method": "r²SCAN", "program": "our DFT code", "energy_above_hull_meV_per_atom": 2, "magnetic_order_without_4f_moments": "none"}, "notes_on_the_results": {"notes": ["As the Fermi level rises through the gap, the defect's charge goes from +2 to 0. (+2/0) lies 1.32 eV above the valence-band top and 1.97 eV below the conduction-band bottom. It takes more than one electron at once (negative U), and there the charge +1 lies 0.52 eV higher. No negative state was found to be stable in the gap.", "Counting from the valence-band top, the study from r²SCAN's energies, in HSE06's gap of 2.9 eV, has (+2/0) at 1.14 eV. That puts (+2/0) 1.79 eV below HSE06's conduction-band bottom.", "At a charge of 0, it has 4 Tb at 2.61 to 2.65 Å, 1 O at 3.02 Å and 2 N at 3.14 to 3.18 Å, where O had 4 Tb at 2.28 to 2.31 Å, 1 O at 2.77 Å and 2 N at 2.94 Å. At a charge of +2, it has 1 Se at 2.60 Å and 4 Tb at 2.89 to 3.14 Å, where O had 4 Tb at 2.28 to 2.31 Å and 1 O at 2.77 Å (of which 3 Tb are now 3.22 to 5.53 Å away and 1 O is now 5.94 Å away), and lies 3.4 Å off the site, and one Se atom has moved 2.1 Å off its site, and two Se have formed a bond of 2.52 Å.", "At a charge of +2 it has moved so far that it is really an interstitial beside a vacancy. An electron that might trap itself beside it wasn't sought. Only the nearest neighbours are listed, so longer bonds may be left out."], "on_the_method": {"known_error": "This sort of defect wasn't checked systematically, but donors' levels deeper than 0.1 eV were 0.4 eV from measured ones on average, and anion vacancies' 0.2 eV."}}, "run_times": {"this_property": ["Our DFT code, r²SCAN DFPT permittivity and Born charges with their ground state (14 atoms, 60 k-points, 768-point k-mesh for the field's response in a reduced basis): 12 min on 16 vCPUs (AMD EPYC).", "Our DFT code, RPA@r²SCAN dielectric matrix at one q-point with its ground state (14 atoms, 3 k-points, 1,225 empty bands, 150 eV screening cutoff): 38 s on 16 vCPUs (Intel Xeon).", "Our DFT code, DD-RSH-CAM single point (14 atoms, 36 k-points): 2.4 min on 16 vCPUs (Intel Xeon).", "Our DFT code, DD-RSH-CAM's screened stand-in single point with band energies (14 atoms, 36 k-points, bands at 2 k-points): 3.1 min on 16 vCPUs (Intel Xeon).", "Our DFT code, r²SCAN single point (14 atoms, 36 k-points): 11 s on 4 vCPUs (AMD EPYC).", "Our DFT code, HSE06 single point with band energies (14 atoms, 36 k-points, bands at 2 k-points): 2.6 min on 16 vCPUs (AMD EPYC).", "Our DFT code, r²SCAN single point with band energies (14 atoms, 81 k-points, bands at 4 k-points): 24 s on 4 vCPUs (AMD EPYC).", "Our DFT code, r²SCAN DFPT Γ-point phonons, permittivity and Born charges with their ground state (14 atoms, 60 k-points, 768-point k-mesh for the field's response in a reduced basis): 24 min on 16 vCPUs (AMD EPYC).", "pydefect, finite-size charge corrections, 35 runs: 2 to 4 s each on 4 vCPUs, summing to 86 s.", "Its runs, timed or not, include those on the perfect crystal, and the semilocal search for the defect's structures."]}}